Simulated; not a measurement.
{"formula": "Na3PaNp2Te6", "space_group": "C2/m", "property": "relaxed structure and formation energy", "method": {"name": "r²SCAN+rVV10", "program": "dft", "known_error": "On compounds of Pa to Cm in our tests, with or without rVV10, it missed over 50 measured formation enthalpies by 0.07 to 0.08 eV per atom and 147 volumes by 2.2% on average."}, "notes": ["A learned potential took the relaxation's first steps, and DFT finished it. No distortion of lower symmetry was looked for, except any that an order of spins or orbitals brings, so the crystal may be unstable against one.", "The values with spin–orbit coupling rest on a further run, with no atom moved and the spins started along c. All the others leave it out. With Pa to Cm we haven't tested the coupling's effect on the formation energy against measurement, and it can differ much between functionals and between programs.", "The hull is built from a list of measured and predicted phases of these elements, in the same method. Most of those were relaxed by a learned potential and then loosely by DFT, which in a few left the potential's cell as it was.", "In our tests the cohesive energies of Th to Cm missed by up to 1 eV per atom.", "The states at the Fermi level are averaged over about 0.1 eV.", "A label such as Na1 counts that element's sites, in the structure's order.", "The formation energy is relative to bcc Na, tetragonal Pa, α-Np and trigonal Te.", "Our list of phases has no other structure of this formula, so none was compared.", "Few compounds of Pa have been made, so a missing competing phase is likelier than usual.", "A partly filled 5f shell has several states in r²SCAN, and a calculation can end in one that is up to 0.1 eV per atom above the lowest, with another gap and another ranking of the magnetic orders. In our tests, r²SCAN's volumes for metals with moments on uranium, plutonium or americium ran from 6% too small to 15% too large.", "The moments on protactinium and neptunium are the spins alone, without the orbital moment, which opposes the spin and is usually as large or larger. The real moments on protactinium and neptunium, and their order, may be quite different, and in many such metals they vanish.", "Protactinium and neptunium have no stable isotopes, so this crystal is radioactive.", "DFT can miss strong correlation in the 5f bands of protactinium and neptunium, so the real states at the Fermi level may be quite different.", "r²SCAN+rVV10 can give a metal moments that are too large, or that the real one lacks, and can choose the wrong order."], "structure": {"cell": {"a": 7.765, "b": 13.39, "c": 7.892, "beta": 108.93}, "sites": [["Na", "2a", 0, 0, 0], ["Na", "4g", 0, 0.3328, 0], ["Pa", "2d", 0, 0.5, 0.5], ["Np", "4h", 0, 0.168, 0.5], ["Te", "4i", 0.2503, 0, 0.7422], ["Te", "8j", 0.247, 0.3351, 0.7435]], "relaxed_in": "r²SCAN+rVV10", "before_relaxation": {"source": "a calculated one from the Alexandria database", "space_group": "C2/m", "cell": {"a": 7.662, "b": 13.271, "c": 8.047, "beta": 108.5}, "sites": [["Na", "2a", 0, 0, 0], ["Na", "4g", 0, 0.3318, 0], ["Pa", "2d", 0, 0.5, 0.5], ["Np", "4h", 0, 0.1666, 0.5], ["Te", "4i", 0.25, 0, 0.737], ["Te", "8j", 0.2436, 0.3355, 0.7372]]}}, "values": {"formation_energy_eV_per_atom": -1.242, "energy_above_hull_meV_per_atom": 10, "cohesive_energy_eV_per_atom": 4.17, "band_gap_eV": 0.0, "states_at_fermi_level_per_eV_per_atom": 0.45, "unenhanced_sommerfeld_coefficient_mJ_per_K2_per_mol_of_atoms": 1.06, "density_g_per_cm3": 6.59, "volume_Å3_per_atom": 32.34, "magnetic_order": "ferromagnetic", "kind_of_order_is_decided_in_this_method": true, "net_moment_μB_per_formula_unit": 10.0, "formation_energy_with_spin_orbit_eV_per_atom": -1.201, "band_gap_with_spin_orbit_eV": 0.0, "states_at_fermi_level_with_spin_orbit_per_eV_per_atom": 0.49, "dimensions_of_bonding": 3, "is_polar": false, "nearest_neighbours_Å": {"Pa–Te": 3.13, "Np–Te": 3.16, "Na–Te": 3.2}, "neighbours": {"Na1": "6 Te (4 at 3.20 and 2 at 3.24 Å) [NaTe₆ octahedron]", "Na2": "6 Te (2 at 3.21, 2 at 3.22 and 2 at 3.23 Å) [NaTe₆ octahedron]", "Pa": "6 Te (2 at 3.13 and 4 at 3.14 Å) [PaTe₆ octahedron]", "Np": "6 Te (4 at 3.16 and 2 at 3.17 Å) [NpTe₆ octahedron]", "Te1": "1 Pa at 3.13 Å, 2 Np at 3.17 Å and 3 Na (2 at 3.22 and 1 at 3.24 Å)", "Te2": "1 Pa at 3.14 Å, 2 Np at 3.16 Å and 3 Na (1 at 3.20, 1 at 3.21 and 1 at 3.23 Å)"}, "lowest_mixture_of_other_formulas": [{"formula": "NaNpTe2", "space_group": "R-3m", "share_of_atoms": 0.667, "formation_energy_eV_per_atom": -1.338, "structure_is_from": "Alexandria"}, {"formula": "Na2PaTe3", "space_group": "C2/m", "share_of_atoms": 0.25, "formation_energy_eV_per_atom": -1.164, "structure_is_from": "Alexandria"}, {"formula": "Pa7Te12", "space_group": "P-6", "share_of_atoms": 0.062, "formation_energy_eV_per_atom": -1.039, "structure_is_by_analogy": true}, {"formula": "Pa7Te", "space_group": "Fm-3m", "share_of_atoms": 0.022, "formation_energy_eV_per_atom": -0.245, "structure_is_from": "Alexandria"}], "energy_above_that_mixture_meV_per_atom": 10}, "notes_on_the_results": {"notes": ["Through its 6 Te, each Na shares edges with 6 Na, 2 Pa and 4 Np, and corners with 2 Pa and 4 Np. Through its 6 Te, Pa shares edges with 6 Na and 6 Np, and corners with 6 Na. Through its 6 Te, Np shares edges with 6 Na, 3 Pa and 3 Np, and corners with 6 Na."]}, "run_times": {"relaxation_and_ground_state": ["The learned potential PET-OMat, first guess at the structure, which DFT may not use (12 atoms): 8 s on 4 vCPUs (Intel Xeon).", "r²SCAN+rVV10 single point (12 atoms, 3×3×3 k-mesh, spin-polarised): 4.9 min on 4 vCPUs (Intel Xeon).", "r²SCAN+rVV10 single point, 21 runs (spin-polarised): from 79 s (12 atoms, 96 k-points, light settings) to 16 min (48 atoms, 24 k-points, light settings) on 16 vCPUs (Intel Xeon), summing to 81 min.", "r²SCAN+rVV10 single point (24 atoms, 144 k-points, spin-polarised): 56 min on 32 vCPUs (Intel Xeon).", "r²SCAN+rVV10 relaxation, 2 runs (12 atoms, spin-polarised): 9.8 min (96 k-points, 6 steps) and 10 min (252 k-points, 4 steps) on 16 vCPUs (Intel Xeon).", "r²SCAN+rVV10 relaxation (24 atoms, 72 k-points, spin-polarised, 4 steps): 62 min on 32 vCPUs (Intel Xeon).", "r²SCAN+rVV10 single point, with its SCF unconverged, 2 runs (spin-polarised): 3.6 min (12 atoms, 100 k-points, light settings) and 17 min (24 atoms, 144 k-points) on 16 vCPUs (Intel Xeon).", "r²SCAN+rVV10 relaxation, with its SCF unconverged (24 atoms, 72 k-points, spin-polarised): 11 min on 16 vCPUs (Intel Xeon).", "r²SCAN+rVV10 single point with band energies, 2 runs (12 atoms, 288 k-points, spin-polarised): 4.8 min (bands at 28 k-points) and 8.4 min (bands at 189 k-points) on 16 vCPUs.", "r²SCAN+rVV10 single point with density of states (12 atoms, 63 k-points, 504-point k-mesh for the density of states, spin-polarised): 1.7 min on 16 vCPUs (AMD EPYC).", "r²SCAN+rVV10+SOC single point with density of states (12 atoms, 63 k-points, 504-point k-mesh for the density of states): 23 min on 32 vCPUs (Intel Xeon).", "Together these used 115 vCPU-hours."]}}